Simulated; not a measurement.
{"formula": "Cu4NiGe2S7", "space_group": "C2", "property": "band gap", "method": {"name": "HSE06, without phonons or spin–orbit coupling", "program": "dft", "known_error": "In our tests on 44 magnetic insulators of 3d metals, HSE06 missed the measured gap, mostly an edge of absorption, by 0.7 eV on average, and was usually too wide."}, "notes": ["Whether the gap is direct is judged in the zone of the magnetic cell, which is twice as large as the crystal's primitive cell and folds its bands.", "HSE06 can open a false gap in a magnetic chalcogenide, pnictide or intermetallic compound of V, Cr, Fe, Co or Ni that is really a metal, or make a real gap far too wide: in one of our tests three times the measured one.", "The remaining notes are on the crystal's structure and ground state.", "r²SCAN can give a metal moments that are too large, or that the real one lacks, and can choose the wrong order."], "caution": "The crystal's structure or ground state is in some doubt; see the notes after the results.", "values": {"band_gap_eV": 1.19, "gap_type": "indirect", "least_direct_gap_eV": 1.31}, "structure": {"cell": {"a": 11.815, "b": 5.215, "c": 8.293, "beta": 99.03}, "sites": [["Cu", "4c", 0.14, 0, 0.4286], ["Cu", "4c", 0.2041, 0.4964, 0.1426], ["Ni", "2a", 0, 0.9634, 0], ["Ge", "4c", 0.0776, 0.4752, 0.72], ["S", "2b", 0, 0.7328, 0.5], ["S", "4c", 0.0651, 0.2351, 0.2079], ["S", "4c", 0.1485, 0.7489, 0.921], ["S", "4c", 0.2182, 0.2456, 0.6427]], "relaxed_in": "r²SCAN", "starting_structure": "a calculated one from the Materials Project"}, "ground_state": {"method": "r²SCAN", "program": "dft", "energy_above_hull_meV_per_atom": 9, "band_gap_eV": 0.0, "magnetic_order": "antiferromagnetic"}, "notes_on_the_results": {"notes": ["The structure was relaxed as a metal's, since r²SCAN leaves it no gap.", "The remaining notes are on the crystal's structure and ground state.", "The ground state's bands, in r²SCAN, touch or overlap only slightly, and that functional can close a real gap."]}, "run_times": {"this_property": ["HSE06 single point with band energies (28 atoms, 36 k-points, bands at 5 k-points, spin-polarised): 2.8 min on 32 vCPUs (AMD EPYC)."]}}